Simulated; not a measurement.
{"formula": "K4BrCl3", "space_group": "Cmmm", "property": "spin–orbit splittings at the band edges", "method": {"name": "r²SCAN with spin–orbit coupling", "program": "dft", "known_error": "In our tests on 11 semiconductors with no atom heavier than tellurium, r²SCAN's split-off energies were typically 5% under the measured ones (in Carrier and Wei, arXiv:cond-mat/0403409), while its gaps are usually too narrow, and its spin splittings have had only one test against measurement (Sakano et al., arXiv:1205.3005)."}, "notes": ["The bands, and so the gap, were made self-consistent with spin–orbit coupling, with no atom moved.", "The crystal has an inversion, which with time reversal keeps every level twofold, so no band's spins are split.", "The remaining notes are on the crystal's structure and ground state.", "The gap of a halide in r²SCAN+rVV10 is typically 25 to 35% too narrow, by our tests."], "values": {"r²SCAN_gap_without_the_coupling_eV": 5.5, "r²SCAN_gap_with_the_coupling_eV": 5.4, "valence_top_at": "Γ", "conduction_bottom_at": "Γ", "valence_spin_splitting_meV": 0, "valence_spin_splitting_coefficient_α_eV_Å": 0, "conduction_spin_splitting_meV": 0, "conduction_spin_splitting_coefficient_α_eV_Å": 0}, "structure": {"cell": {"a": 8.931, "b": 12.627, "c": 4.464}, "sites": [["K", "4g", 0.2417, 0, 0], ["K", "4j", 0, 0.2459, 0.5], ["Br", "2c", 0.5, 0, 0.5], ["Cl", "2d", 0, 0, 0.5], ["Cl", "4e", 0.25, 0.25, 0]], "relaxed_in": "r²SCAN+rVV10", "starting_structure": "a calculated one from the Alexandria database"}, "ground_state": {"method": "r²SCAN+rVV10", "program": "dft", "energy_above_hull_meV_per_atom": 4, "magnetic_order": "none"}, "notes_on_the_results": {"notes": ["Without the coupling, the valence edge at Γ has three levels within 124 meV. With it, the second pair of levels there lies 105 meV lower than the first, and the third 404 meV lower. The closest fit to one threefold level has a split-off energy of 340 meV. That doesn't count as a value, since without the coupling another level lies 348 meV lower, and the coupling here may be strong enough to mingle the two.", "Without the coupling, the conduction edge isn't a threefold level that lies clear of the other bands, so it gets no split-off energy."]}, "run_times": {"this_property": ["r²SCAN single point, 2 runs (8 atoms): 6 s (144 k-points) and 7 s (45 k-points) on 4 vCPUs (Intel Xeon).", "r²SCAN single point with band energies, 2 runs (8 atoms, 45 k-points): 7 s (bands at 4 k-points) and 8 s (bands at 63 k-points) on 4 vCPUs (Intel Xeon).", "r²SCAN+SOC single point with band energies (8 atoms, 45 k-points, with a search for the band edges over many further k-points): 8 s on 16 vCPUs (Intel Xeon).", "Together these used 4.0 vCPU-minutes."]}}